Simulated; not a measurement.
{"formula": "Mn2Ru(CN)6", "space_group": "P-31m", "property": "phonon spectrum", "method": {"name": "harmonic phonons by finite displacements in r²SCAN", "program": "The DFT code for the forces and phonopy 4.13 for the interpolation, with our own scripts for the force constants and sums", "known_error": "In our tests of r²SCAN on magnetic insulators, mostly with a U, the highest optical frequency at Γ, without any longitudinal shift, was typically 1% from the measured one and at worst 35% (17 crystals), and the entropy, which lacks the spins' part, up to 22% too low (4)."}, "notes": ["The force constants are from frozen waves at 4 distinct wavevectors, on a superlattice that is at least 12 Å across.", "The LO–TO splitting is from Born charges and ε∞ found by perturbation theory with PBEsol+U, on the crystal as relaxed in PBEsol+U, with a U of 3.9 eV on Mn, so the longitudinal modes and the highest frequency are less sure than the rest.", "The sums over the modes are given whether or not the crystal survives to each temperature, and leave out anharmonicity, thermal expansion and the spins' part.", "An instability between the calculated wavevectors could be missed, as could a weak one to a uniform strain.", "The Debye temperature is that of a Debye spectrum with the same mean frequency, and can lie far from the usual one, which rests on the sound waves.", "The dispersion's lines are in the reciprocal axes of the conventional cell, and run from Γ up to the wave that doubles the primitive cell. A point with * is interpolated, which is least sure for the lowest branches, and can make a real mode imaginary. At ζ = 0 the longitudinal modes have their shift for that direction.", "The remaining notes are on the crystal's structure and ground state.", "r²SCAN can choose the wrong magnetic order, or give one to a crystal that really has none."], "caution": "The crystal's structure or ground state is in some doubt; see the notes after the results.", "values": {"has_imaginary_modes": false, "highest_frequency_cm-1": 2152, "optical_frequencies_at_gamma_cm-1": [119, 119, 122, 127, 127, 160, 182, 182, 188, 188, 198, 202, 202, 210, 246, 255, 255, 324, 352, 352, 372, 417, 417, 439, 467, 485, 485, 508, 508, 520, 525, 525, 545, 574, 586, 586, 2048, 2048, 2052, 2075, 2075, 2151], "frequencies_at_zone_boundary_cm-1": {"L": [63, 81, 86, 103, 106, 120, 130, 158, 163, 165, 168, 179, 196, 199, 199, 213, 218, 254, 259, 265, 320, 356, 358, 370, 420, 422, 457, 462, 480, 488, 507, 508, 510, 514, 522, 539, 577, 587, 595, 2045, 2052, 2062, 2075, 2096, 2151], "A": [73, 73, 82, 82, 120, 128, 149, 162, 162, 170, 170, 194, 194, 197, 199, 199, 255, 257, 257, 266, 273, 359, 359, 403, 451, 451, 459, 464, 472, 472, 502, 502, 508, 508, 517, 526, 580, 585, 585, 2053, 2053, 2069, 2069, 2104, 2149], "M": [79, 81, 103, 104, 109, 128, 143, 146, 165, 174, 178, 179, 192, 196, 204, 205, 213, 236, 262, 282, 308, 361, 366, 366, 423, 449, 461, 464, 478, 487, 498, 506, 509, 509, 514, 536, 573, 588, 601, 2044, 2054, 2073, 2077, 2077, 2150]}, "dispersion_cm-1": {"(ζ, 0, 0)": {"ζ = 0": [0, 0, 0, 119, 119, 122, 127, 138, 160, 182, 182, 188, 198, 200, 202, 202, 210, 246, 255, 286, 324, 352, 352, 372, 417, 419, 439, 467, 485, 485, 508, 509, 520, 525, 525, 545, 574, 586, 602, 2048, 2052, 2075, 2075, 2083, 2151], "ζ = 1/4*": [41, 68, 79, 113, 122, 124, 131, 134, 152, 178, 186, 190, 193, 200, 200, 210, 211, 230, 265, 285, 315, 358, 360, 367, 422, 427, 447, 468, 483, 487, 507, 508, 512, 517, 521, 539, 574, 586, 602, 2047, 2052, 2074, 2075, 2081, 2151], "ζ = 1/2": [79, 81, 103, 104, 109, 128, 143, 146, 165, 174, 178, 179, 192, 196, 204, 205, 213, 236, 262, 282, 308, 361, 366, 366, 423, 449, 461, 464, 478, 487, 498, 506, 509, 509, 514, 536, 573, 588, 601, 2044, 2054, 2073, 2077, 2077, 2150]}, "(ζ, ζ, 0)": {"ζ = 0": [0, 0, 0, 119, 119, 122, 127, 138, 160, 182, 182, 188, 198, 200, 202, 202, 210, 246, 255, 286, 324, 352, 352, 372, 417, 419, 439, 467, 485, 485, 508, 509, 520, 525, 525, 545, 574, 586, 602, 2048, 2052, 2075, 2075, 2083, 2151], "ζ = 1/3*": [87, 95, 95, 103, 103, 131, 152, 152, 163, 165, 170, 170, 198, 202, 202, 222, 225, 238, 238, 294, 294, 362, 367, 367, 441, 442, 442, 469, 485, 485, 505, 505, 511, 511, 513, 522, 573, 595, 595, 2045, 2062, 2062, 2079, 2079, 2149], "ζ = 1/2": [79, 81, 103, 104, 109, 128, 143, 146, 165, 174, 178, 179, 192, 196, 204, 205, 213, 236, 262, 282, 308, 361, 366, 366, 423, 449, 461, 464, 478, 487, 498, 506, 509, 509, 514, 536, 573, 588, 601, 2044, 2054, 2073, 2077, 2077, 2150]}, "(0, 0, ζ)": {"ζ = 0": [0, 0, 0, 119, 119, 122, 127, 127, 167, 182, 182, 188, 188, 198, 202, 202, 246, 255, 255, 260, 324, 352, 352, 372, 417, 417, 443, 467, 485, 485, 508, 508, 520, 525, 525, 545, 579, 586, 586, 2048, 2048, 2075, 2075, 2106, 2151], "ζ = 1/4*": [47, 47, 77, 96, 96, 125, 153, 153, 162, 177, 177, 189, 189, 197, 200, 200, 251, 256, 256, 258, 301, 356, 356, 390, 429, 429, 449, 466, 483, 483, 507, 507, 514, 514, 518, 536, 579, 585, 585, 2050, 2050, 2072, 2072, 2105, 2150], "ζ = 1/2": [73, 73, 82, 82, 120, 128, 149, 162, 162, 170, 170, 194, 194, 197, 199, 199, 255, 257, 257, 266, 273, 359, 359, 403, 451, 451, 459, 464, 472, 472, 502, 502, 508, 508, 517, 526, 580, 585, 585, 2053, 2053, 2069, 2069, 2104, 2149]}}, "density_of_states": {"bin_width_cm-1": 200, "percent_of_modes": [32, 22, 33, 0, 0, 0, 0, 0, 0, 0, 13]}, "mean_frequency_cm-1": 552, "mean_frequency_by_element_cm-1": {"Mn": 161, "Ru": 242, "C": 732, "N": 553}, "debye_temperature_of_the_mean_frequency_K": 1058, "widest_gap_cm-1": 1439, "branch_groups": [{"branches": 21, "range_cm-1": [0, 324], "kinetic_energy_percent": {"N": 46, "Mn": 28, "C": 15, "Ru": 10}}, {"branches": 3, "range_cm-1": [352, 403], "kinetic_energy_percent": {"C": 55, "N": 45}}, {"branches": 6, "range_cm-1": [417, 489], "kinetic_energy_percent": {"C": 56, "N": 37}}, {"branches": 6, "range_cm-1": [498, 545], "kinetic_energy_percent": {"C": 71, "N": 28}}, {"branches": 3, "range_cm-1": [573, 602], "kinetic_energy_percent": {"C": 71, "Ru": 18, "N": 11}}, {"branches": 5, "range_cm-1": [2041, 2106], "kinetic_energy_percent": {"C": 56, "N": 44}}, {"branches": 1, "range_cm-1": [2149, 2152], "kinetic_energy_percent": {"C": 58, "N": 42}}], "zero_point_energy_meV_per_atom": 102.6, "vibrational_free_energy_meV_per_atom": {"50 K": 102, "100 K": 101, "200 K": 92, "298 K": 76, "600 K": -5, "1000 K": -164}, "vibrational_entropy_J_per_K_mol_atoms": {"50 K": 1.3, "100 K": 4.8, "200 K": 12.4, "298 K": 18.7, "600 K": 32.2, "1000 K": 43.4}, "isochoric_heat_capacity_J_per_K_mol_atoms": {"50 K": 2.9, "100 K": 7.7, "200 K": 14.2, "298 K": 17.4, "600 K": 20.9, "1000 K": 22.8}, "isochoric_specific_heat_at_298_K_J_per_g_K": 0.711, "mean_on_site_force_constant_N_per_m": {"Mn": 99, "Ru": 575, "C": 687, "N": 597}, "rms_displacement_along_one_axis_at_298_K_Å": {"Mn": 0.098, "Ru": 0.08, "C": 0.099, "N": 0.119}, "rms_displacement_along_one_axis_at_0_K_Å": {"Mn": 0.048, "Ru": 0.035, "C": 0.061, "N": 0.069}, "rms_displacement_by_axis_at_298_K_Å": {"Mn": {"c": 0.099, "perpendicular to c": 0.097}, "Ru": {"c": 0.07, "perpendicular to c": 0.085}, "C": {"c": 0.092, "perpendicular to c": 0.102}, "N": {"c": 0.112, "perpendicular to c": 0.122}}}, "structure": {"cell": {"a": 6.022, "c": 6.742}, "sites": [["Mn", "2c", "1/3", "2/3", 0], ["Ru", "1b", 0, 0, 0.5], ["C", "6k", 0.2577, 0, 0.3133], ["N", "6k", 0.3885, 0, 0.1842]], "relaxed_in": "r²SCAN", "starting_structure": "a calculated one from the Open Quantum Materials Database"}, "ground_state": {"method": "r²SCAN", "program": "dft", "energy_above_hull_meV_per_atom": 149, "magnetic_order": "antiferromagnetic"}, "notes_on_the_results": {"notes": ["The optical frequencies at Γ are without the shift of the longitudinal modes, which takes none above the highest.", "The zone's boundary is listed only where a wave doubles the cell. The softest mode there has 36% of its kinetic energy on Ru, 31% on Mn, 16% on C and 16% on N. Ru moves furthest.", "The forces are those of its calculated antiferromagnetic order at 0 K.", "The remaining notes are on the crystal's structure and ground state.", "Without a U, the gap in r²SCAN of a compound with moments on an open d shell can be several times too narrow."]}, "run_times": {"this_property": ["r²SCAN single point, 45 runs (spin-polarised): from 14 s (30 atoms, 48 k-points) to 2.0 min (60 atoms, 24 k-points) on 16 vCPUs, summing to 45 min.", "PBEsol+U single point, 2 runs (30 atoms, spin-polarised): 20 s (32 k-points) and 52 s (108 k-points) on 4 vCPUs (Intel Xeon Platinum 8488C).", "PBEsol+U relaxation (30 atoms, 32 k-points, spin-polarised, 6 steps): 33 s on 4 vCPUs (Intel Xeon Platinum 8488C).", "PBEsol+U single point with band energies (30 atoms, 108 k-points, bands at 38 k-points, spin-polarised): 4 s on one H100 GPU.", "PBEsol+U single point with band energies (30 atoms, 108 k-points, bands at 22 k-points, spin-polarised): 1.9 min on 4 vCPUs (AMD EPYC 7R13).", "PBEsol+U DFPT permittivity and Born charges with their ground state (30 atoms, 32 k-points, spin-polarised): 13 min on 4 vCPUs (Intel Xeon 6975P-C).", "phonopy, phonon spectrum and thermal properties from given force constants (15 atoms): 4 s on 4 vCPUs (AMD EPYC).", "phonopy, phonon density of states from given force constants (15 atoms): 3 s on 4 vCPUs (AMD EPYC).", "phonopy, phonon dispersion from given force constants (15 atoms): 2 s on 4 vCPUs (AMD EPYC).", "Together these used 13 vCPU-hours and 4 s of an H100."]}}